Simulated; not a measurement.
{"formula": "Ni7SiAs2P2", "space_group": "I4/mmm", "property": "band gap", "method": {"name": "HSE06, without phonons or spin–orbit coupling", "program": "dft", "known_error": "In our tests HSE06 closed several narrow gaps, of up to 0.3 eV, and an optical one of 0.75 eV. A zero can also be false where the real crystal has a lower symmetry."}, "structure": {"cell": {"a": 3.442, "c": 26.825}, "sites": [["Ni", "2a", 0, 0, 0], ["Ni", "4e", 0, 0, 0.1976], ["Ni", "8g", 0, 0.5, 0.0659], ["Si", "2b", 0, 0, 0.5], ["As", "4e", 0, 0, 0.2863], ["P", "4e", 0, 0, 0.1162]], "relaxed_in": "r²SCAN", "starting_structure": "a calculated one from the Alexandria database"}, "values": {"band_gap_eV": 0.0}, "ground_state": {"method": "r²SCAN", "program": "dft", "energy_above_hull_meV_per_atom": 91, "band_gap_eV": 0.0, "magnetic_order": "none"}, "run_times": {"this_property": ["HSE06 single point with band energies (12 atoms, 121 k-points, bands at 9 k-points): 56 s on 16 vCPUs (Intel Xeon)."]}}